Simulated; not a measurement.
{"formula": "PbFeF5", "space_group": "C2/c", "property": "altermagnetism and spin splitting", "method": {"name": "r²SCAN+U (U = 2.5 eV on Fe)", "program": "dft", "known_error": "Its classing of a given order agreed with a second analysis for all 137 antiferromagnets in our tests, and r²SCAN overstated the largest splitting by 40% in the one metal that we set against photoemission (Yang et al., arXiv:2405.12575)."}, "notes": ["These values belong to the calculated collinear order, which may well not be the real one, and another order would have others.", "In the calculated order, spins are opposed in all of the Fe–Fe pairs at 3.92 Å and in none at 5.62 Å. The real crystal's pattern can be another.", "The remaining notes are on the crystal's structure and ground state.", "In our tests on five chlorides and bromides, the gap in r²SCAN with a U was up to 1.5 eV too narrow. We have tested no fluoride, whose gap may be several eV too narrow.", "r²SCAN+U can choose the wrong magnetic order, or give one to a crystal that really has none."], "caution": "Some of these results are doubtful; see the notes after them.", "structure": {"cell": {"a": 8.928, "b": 6.832, "c": 7.845, "beta": 110.97}, "sites": [["Pb", "4e", 0, 0.4658, 0.25], ["Fe", "4a", 0, 0, 0], ["F", "4e", 0, 0.0562, 0.25], ["F", "8f", -0.0328, 0.2803, 0.9484], ["F", "8f", 0.2238, -0.0415, 0.5871]], "relaxed_in": "r²SCAN+U (U = 2.5 eV on Fe)", "starting_structure": "a calculated one from the Alexandria database"}, "values": {"is_altermagnet": true, "largest_spin_moment_within_a_sphere_μB": 4.04, "wave_type": "d", "mean_splitting_in_the_top_1_eV_of_filled_states_eV": 0.091, "mean_splitting_in_the_bottom_1_eV_of_empty_states_eV": 0.005, "largest_splitting_in_those_filled_states_eV": 0.301, "is_clearly_below_other_sorts_of_order": false, "best_other_order_less_best_altermagnet_meV_per_magnetic_atom": 0.4}, "ground_state": {"method": "r²SCAN+U", "program": "dft", "energy_above_hull_meV_per_atom": 35, "magnetic_order": "antiferromagnetic"}, "notes_on_the_results": {"notes": ["It is an altermagnet, of d-wave type. No translation or inversion takes one spin's atoms to the other's, but a twofold rotation does. So the two spins' bands are split, with a sign that changes across two surfaces through Γ. Of the orders that were searched, the best that isn't an altermagnet lies within 0.5 meV per Fe of it, which is too close to rank. That compares the best order of each sort on the structure and k-points of the search's rougher runs, and so leaves out what each gains by relaxing. An order that alternates from cell to cell is no altermagnet. For each of the 5 distinct ways to double the cell, the one that is most like this order was also run, with no atom moved from this order's own relaxed structure. The lowest of those, which alternates across the (100) planes, lies within 0.5 meV per Fe of it, which is too close to rank. The energy that is given for the best other order counts the lowest of the doubled cells too.", "The splittings leave out spin–orbit coupling, and are between each band and the same band of the other spin at its k-point. A mean splitting is over a mesh of 1,009 k-points that is skewed to keep off the planes where symmetry allows no splitting. The largest splitting found in the top 1 eV of the filled states is 0.30 eV, between −0.51 and −0.21 eV from the valence top, at the zone-boundary point k = (0.5, 0.5, 0). Bands are paired in order of energy, which understates a splitting where they cross. Here k is in the reciprocal axes of the conventional cell."]}, "run_times": {"this_property": ["r²SCAN+U single point with band energies (14 atoms, 192 k-points, bands at 504 k-points, spin-polarised): 55 s on 16 vCPUs (Intel Xeon).", "r²SCAN+U single point, 6 runs (spin-polarised): from 11 s (14 atoms, 128 k-points) to 45 s (28 atoms, 64 k-points) on 16 vCPUs (Intel Xeon), summing to 2.5 min.", "Together these used 54 vCPU-minutes."]}}